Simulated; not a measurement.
{"material": "amorphous SiO₂/largely crystalline HfO₂ with an oxide layer of Sm, at 3.6×10¹⁴ cations/cm²", "family": "thinner and thicker dipole layers between amorphous silica and largely crystalline hafnia", "design": {"dopant": "Sm", "codopant": null, "share": 50, "cations": 4}, "added_cations_1e14_per_cm2": {"Sm": 3.63}, "method": "Learned potentials made this structure. NEP89 quenched the two films, and PET-MAD relaxed them, and then, with every mass set to 25 u, melted the middle of the stack at 5000 K, held it at 3200 K for 4.5 ps, cooled it to 1400 K in 9 ps and then to 100 K, and relaxed it. r²SCAN in our DFT code at 500 eV (PAW, Γ point, dipole correction) then relaxed it for up to 12 steps, towards 0.12 eV/Å. Atoms tagged 0 stayed where the potentials put them, and those tagged 2 moved as one body. The undoped stacks' and crystalline oxides' values were calculated beforehand in our DFT code, with the same PAW files. A threshold shift is the vacuum step of a blank, which is the same stack with a layer of HfO₂, less this stack's. The learned potential is poor for open 4f shells, so it melted Y in place of Sm, and only the DFT relaxation tells the two apart. There Sm is trivalent, with its 4f electrons held in the core, so their levels are left out of the gap. The blank's layer has as many cations as this one. What HSE06 adds to the blank is taken from a blank with eight. No cell was tested for whether bonds still join the silica to the hafnia.", "check_against_measurements": "At this dose the method failed its check. With La, Al and Y, mean shifts from the blank were 0.165 V off, where predicting no shift gives 0.166, though the three came out in the measured order. From the stack with no layer, which wasn't the check's zero, they were 0.05 V off. The measured values were interpolated or scaled from other doses, and the other elements and quantities are unchecked at this one. No measured shift was compared for Sm.", "limits": "There is no silicon channel, gate metal or fixed charge, and the layer was put at the interface by hand. The potentials have no explicit long-range electrostatics. PET-MAD's energies favour large dipoles more than r²SCAN's do, so it probably exaggerates differences between layers. The slab's free faces can set its gap. The melt's height is fixed by an assumed volume for each oxide, which the added thickness mostly repeats.", "note": "This is one small glass. Its step scatters from glass to glass by 0.6 to 1.2 V, depending on the layer, so only the mean of many is a prediction. A state's shares are as our DFT code divides it among the atoms, and another division would give other shares.", "caution": "Some of these results are doubtful; see the notes after them.", "zero_of_the_shifts": "The blank only adds HfO₂ to HfO₂, which should shift nothing, yet its vacuum step lies 0.21 ± 0.05 V from that of the stack with no layer, for an unknown cause. So the zero of these shifts is unsure by about that much, and those from the blank were mostly more negative than the measured ones.", "threshold_shift_of_all_cells_V": {"mean": -0.344, "standard_error": 0.074, "cells": 128, "mean_from_the_stack_with_no_layer": -0.13}, "r2SCAN": {"vacuum_step_hafnia_less_silica_eV": -1.597, "slab_gap_eV": 4.018, "highest_filled_state_shares": {"Si": 0.03, "O": 0.94, "Hf": 0.01, "Sm": 0.02}, "lowest_empty_state_shares": {"Si": 0.0, "O": 0.39, "Hf": 0.61, "Sm": 0.0}, "threshold_shift_V": -0.147, "largest_force_left_eV_per_angstrom": 0.101, "dopants": {"Sm": {"effective_coordination_number": 5.41, "oxygen_bond_angstrom": 2.326, "share_of_its_oxygens_on_Si": 0.21, "share_of_its_oxygens_on_Hf": 0.79}}, "Si_O_Si_bridges": 44, "oxygens_on_one_Si": 8, "O_O_bonds": 0}, "structure_from_the_learned_potentials": {"cell_angstrom": [10.5, 10.5, 28.0], "elements": "Si O O O O O O Si O Si O O Si O Si Si O O O O O O O Si O Si Si Si O Si O O Si O Si O O O Si Si O O O O O O Si Si O O O O O O Si Si O O O O O Si Si O O O O Si O Si O Si O Hf Hf O Hf Hf Hf O O Hf Hf O O Hf Hf O Hf O O O O O O O Hf O Hf Hf O O O Hf O O O O O O Hf O O Hf O O O Hf O O O Hf O O O Hf O Hf O O O O O O O Hf Hf O Hf Hf O O O O Sm O O Sm O O O Sm O Sm", "tags": "0001010101010001011001101010100111000001011010011110001100101100101111101222212122212212112121222111122122112211111112222221122111212121122121111111111111", "positions_angstrom": [[4.192, 7.309, 6.268], [10.113, 2.678, 6.944], [5.676, 0.878, 5.146], [1.715, 5.033, 13.012], [7.445, 2.252, 6.652], [3.251, 7.218, 11.503], [2.158, 2.069, 6.423], [3.334, 8.716, 10.793], [2.629, 6.923, 6.041], [6.078, 1.651, 11.304], [1.363, 6.406, 8.369], [2.74, 4.821, 10.383], [7.486, 5.762, 8.602], [6.693, 7.176, 8.489], [5.198, 10.013, 5.965], [8.491, 0.295, 9.784], [8.448, 8.192, 6.402], [7.386, 5.358, 10.186], [2.748, 9.28, 14.531], [10.499, 6.681, 6.001], [5.989, 3.708, 5.278], [4.415, 4.333, 15.14], [0.29, 5.1, 10.626], [3.377, 1.341, 7.218], [0.785, 0.765, 14.536], [1.363, 6.176, 6.741], [0.925, 10.219, 11.012], [5.959, 2.256, 6.028], [3.679, 10.216, 11.306], [1.162, 3.162, 7.104], [6.44, 9.789, 6.986], [10.468, 8.964, 14.728], [1.43, 4.929, 9.444], [9.868, 10.451, 10.594], [8.837, 1.728, 7.249], [5.156, 6.067, 5.909], [8.263, 9.516, 8.805], [6.666, 4.734, 7.648], [5.213, 7.354, 9.106], [0.275, 5.174, 12.316], [4.788, 8.552, 5.362], [5.95, 1.335, 12.891], [4.79, 5.941, 9.67], [4.737, 2.256, 7.128], [7.162, 0.585, 10.695], [1.644, 3.34, 8.66], [6.424, 5.077, 6.054], [6.653, 1.614, 14.316], [7.767, 0.508, 14.72], [2.77, 1.874, 17.352], [4.616, 1.842, 10.567], [8.926, 6.031, 7.919], [8.643, 1.626, 8.856], [3.774, 10.405, 6.634], [6.56, 4.697, 11.436], [8.421, 4.255, 13.694], [4.245, 7.67, 7.866], [7.83, 5.786, 5.554], [4.829, 8.545, 10.09], [1.404, 4.589, 6.418], [1.009, 9.616, 12.491], [1.331, 9.786, 14.068], [8.938, 6.659, 6.408], [8.978, 0.225, 6.636], [1.698, 1.171, 10.914], [2.813, 1.052, 8.716], [6.733, 3.125, 11.185], [3.228, 0.998, 10.328], [1.822, 9.067, 10.166], [3.86, 5.777, 10.984], [7.286, 5.1, 12.847], [8.029, 9.513, 7.194], [7.775, 7.723, 15.377], [9.589, 1.488, 22.427], [4.341, 9.321, 21.326], [0.842, 7.882, 22.851], [6.09, 1.486, 22.428], [0.915, 2.977, 17.566], [9.589, 6.737, 22.426], [4.414, 7.057, 14.865], [2.591, 8.204, 21.034], [7.839, 9.324, 21.329], [2.59, 6.734, 22.423], [5.928, 6.96, 17.268], [0.837, 5.441, 22.793], [0.84, 4.07, 21.325], [9.558, 5.676, 18.705], [7.835, 5.444, 22.8], [2.454, 0.282, 18.668], [0.791, 9.471, 19.171], [7.841, 2.636, 22.853], [9.524, 7.088, 17.16], [6.09, 2.956, 21.038], [7.82, 6.787, 18.932], [7.841, 7.885, 22.854], [4.339, 7.882, 22.852], [7.838, 4.074, 21.328], [4.275, 9.913, 19.138], [9.633, 6.997, 14.893], [6.134, 0.318, 18.709], [9.442, 9.604, 17.105], [2.59, 2.954, 21.033], [4.338, 2.633, 22.852], [7.65, 8.188, 17.393], [7.835, 0.194, 22.802], [9.578, 0.235, 20.842], [5.566, 1.832, 15.479], [7.857, 9.481, 19.185], [0.842, 2.632, 22.851], [2.586, 0.23, 20.841], [2.541, 5.554, 18.663], [1.007, 6.791, 15.701], [2.927, 7.157, 17.53], [4.43, 3.027, 16.675], [4.34, 4.682, 19.094], [9.848, 1.683, 16.809], [5.438, 2.043, 18.129], [0.84, 9.32, 21.325], [9.589, 8.208, 21.038], [6.085, 0.233, 20.842], [0.837, 0.191, 22.795], [4.34, 4.071, 21.325], [2.587, 5.48, 20.84], [7.937, 1.458, 18.688], [6.196, 4.361, 16.993], [6.09, 6.734, 22.427], [6.084, 5.483, 20.84], [6.215, 5.514, 18.691], [0.763, 1.531, 18.965], [2.218, 9.623, 17.087], [4.34, 0.191, 22.797], [2.39, 4.374, 16.968], [6.091, 8.207, 21.038], [6.158, 9.634, 17.085], [9.578, 5.484, 20.841], [9.585, 0.228, 15.414], [9.574, 0.337, 18.736], [9.59, 2.958, 21.038], [2.59, 1.485, 22.425], [0.979, 8.017, 17.389], [4.34, 5.44, 22.796], [0.824, 6.725, 18.931], [7.833, 4.276, 19.142], [9.769, 4.221, 17.315], [4.131, 8.684, 16.221], [10.036, 6.484, 12.984], [9.726, 3.944, 12.809], [6.12, 5.864, 15.224], [7.633, 2.965, 14.321], [5.013, 5.092, 11.91], [0.954, 4.213, 19.201], [7.913, 3.017, 17.233], [8.589, 5.178, 15.008], [2.72, 5.666, 14.827]]}, "structure_after_r2SCAN": {"cell_angstrom": [10.5, 10.5, 28.0], "elements": "Si O O O O O O Si O Si O O Si O Si Si O O O O O O O Si O Si Si Si O Si O O Si O Si O O O Si Si O O O O O O Si Si O O O O O O Si Si O O O O O Si Si O O O O Si O Si O Si O Hf Hf O Hf Hf Hf O O Hf Hf O O Hf Hf O Hf O O O O O O O Hf O Hf Hf O O O Hf O O O O O O Hf O O Hf O O O Hf O O O Hf O O O Hf O Hf O O O O O O O Hf Hf O Hf Hf O O O O Sm O O Sm O O O Sm O Sm", "tags": "0001010101010001011001101010100111000001011010011110001100101100101111101222212122212212112121222111122122112211111112222221122111212121122121111111111111", "positions_angstrom": [[4.192, 7.309, 6.268], [10.113, 2.678, 6.944], [5.676, 0.878, 5.146], [1.681, 4.797, 12.818], [7.445, 2.252, 6.652], [3.237, 7.206, 11.478], [2.158, 2.069, 6.423], [3.326, 8.705, 10.771], [2.629, 6.923, 6.041], [6.044, 1.609, 11.267], [1.363, 6.406, 8.369], [2.742, 4.835, 10.325], [7.486, 5.762, 8.602], [6.693, 7.176, 8.489], [5.198, 10.013, 5.965], [8.488, 0.293, 9.777], [8.448, 8.192, 6.402], [7.388, 5.335, 10.178], [2.79, 9.127, 14.386], [10.499, 6.681, 6.001], [5.989, 3.708, 5.278], [4.41, 4.033, 15.018], [0.242, 5.042, 10.502], [3.377, 1.341, 7.218], [0.812, 0.584, 14.488], [1.363, 6.176, 6.741], [0.917, 10.178, 10.957], [5.959, 2.256, 6.028], [3.657, 10.196, 11.316], [1.162, 3.162, 7.104], [6.44, 9.789, 6.986], [10.502, 8.769, 14.601], [1.432, 4.921, 9.392], [9.859, 10.436, 10.578], [8.837, 1.728, 7.249], [5.156, 6.067, 5.909], [8.263, 9.516, 8.805], [6.666, 4.734, 7.648], [5.213, 7.354, 9.106], [0.241, 5.018, 12.169], [4.788, 8.552, 5.362], [5.894, 1.239, 12.839], [4.807, 5.938, 9.667], [4.737, 2.256, 7.128], [7.145, 0.563, 10.667], [1.644, 3.34, 8.66], [6.424, 5.077, 6.054], [6.681, 1.47, 14.225], [7.817, 0.36, 14.555], [2.806, 1.637, 17.3], [4.588, 1.814, 10.54], [8.926, 6.031, 7.919], [8.643, 1.626, 8.856], [3.774, 10.405, 6.634], [6.54, 4.659, 11.398], [8.454, 4.098, 13.568], [4.245, 7.67, 7.866], [7.83, 5.786, 5.554], [4.828, 8.543, 10.09], [1.404, 4.589, 6.418], [1.0, 9.502, 12.4], [1.359, 9.622, 13.972], [8.938, 6.659, 6.408], [8.978, 0.225, 6.636], [1.678, 1.139, 10.907], [2.813, 1.052, 8.716], [6.69, 3.086, 11.158], [3.203, 0.972, 10.325], [1.845, 9.067, 10.082], [3.854, 5.769, 10.959], [7.3, 5.012, 12.808], [8.029, 9.513, 7.194], [7.8, 7.527, 15.262], [9.586, 1.23, 22.312], [4.339, 9.063, 21.211], [0.84, 7.624, 22.735], [6.087, 1.228, 22.312], [0.915, 2.719, 17.467], [9.586, 6.479, 22.311], [4.389, 6.842, 14.718], [2.588, 7.946, 20.918], [7.836, 9.066, 21.214], [2.588, 6.476, 22.308], [5.909, 6.807, 17.188], [0.834, 5.183, 22.678], [0.838, 3.812, 21.209], [9.538, 5.42, 18.59], [7.832, 5.186, 22.684], [2.454, 0.037, 18.559], [0.787, 9.213, 19.069], [7.838, 2.378, 22.738], [9.517, 6.849, 17.064], [6.088, 2.698, 20.923], [7.823, 6.553, 18.829], [7.839, 7.627, 22.739], [4.337, 7.624, 22.737], [7.836, 3.816, 21.212], [4.286, 9.668, 18.986], [9.653, 6.818, 14.792], [6.156, 0.099, 18.607], [9.446, 9.361, 16.983], [2.588, 2.696, 20.917], [4.335, 2.375, 22.737], [7.664, 7.966, 17.298], [7.833, -0.064, 22.687], [9.576, -0.024, 20.727], [5.704, 1.691, 15.475], [7.866, 9.228, 19.078], [0.84, 2.374, 22.736], [2.583, -0.028, 20.726], [2.524, 5.3, 18.562], [0.999, 6.601, 15.619], [2.913, 6.923, 17.473], [4.424, 2.863, 16.633], [4.332, 4.417, 18.963], [9.873, 1.417, 16.716], [5.502, 1.841, 18.032], [0.838, 9.062, 21.21], [9.586, 7.95, 20.923], [6.083, -0.025, 20.727], [0.834, -0.067, 22.68], [4.337, 3.813, 21.21], [2.584, 5.222, 20.725], [7.963, 1.206, 18.629], [6.144, 4.207, 16.89], [6.088, 6.476, 22.311], [6.082, 5.225, 20.725], [6.201, 5.321, 18.588], [0.768, 1.28, 18.871], [2.17, 9.405, 16.976], [4.338, -0.067, 22.682], [2.396, 4.122, 16.865], [6.088, 7.949, 20.923], [6.256, 9.483, 16.958], [9.575, 5.226, 20.726], [9.602, -0.004, 15.304], [9.589, 0.084, 18.624], [9.587, 2.7, 20.923], [2.588, 1.226, 22.31], [0.971, 7.776, 17.328], [4.337, 5.182, 22.681], [0.804, 6.454, 18.842], [7.806, 4.052, 19.024], [9.785, 3.97, 17.214], [4.178, 8.494, 16.151], [10.038, 6.314, 12.881], [9.691, 3.774, 12.604], [6.141, 5.647, 15.037], [7.638, 2.826, 14.177], [5.003, 5.079, 11.9], [0.965, 3.946, 19.095], [7.849, 2.735, 17.063], [8.717, 4.953, 14.904], [2.681, 5.406, 14.69]]}, "notes_on_the_results": {"known_limit": "Where our DFT code holds a lanthanide's 4f shell in the core, it uses pslibrary's PAW files with an added f projector. That projector was set by agreement with VASP, so a repeat in VASP isn't wholly independent. "}, "run_times": ["melt and quench of 2 cells with the learned potential PET-MAD, 64 runs (154 atoms): 2,962 to 6,970 s each on 4 vCPUs (AMD EPYC).", "r²SCAN relaxation in our DFT code, 128 runs (154 atoms): 125 to 928 s each on 16 vCPUs (AMD EPYC, Intel Xeon).", "HSE06 single point in our DFT code, 4 runs (154 atoms): 391 to 704 s each on 16 vCPUs (AMD EPYC, Intel Xeon)."]}